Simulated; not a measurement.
{"formula": "C10H10Br2Cl4N2O2U", "space_group": "C2/m", "property": "orbital make-up of the electronic states", "method": {"name": "r²SCAN+rVV10, with Löwdin's projections of the states", "program": "our DFT code", "known_error": "In our tests on 61 crystals, our DFT code and VASP agreed within 0.05 eV on a centre and 1 point on a share nine times in ten, but another choice of orbitals often changes a share by 10 to 60% of itself, and typically moves a centre by 0.1 eV, or by 0.3 for an early metal's d and 0.7 for a metal's p."}, "notes": ["Our DFT code projects the states on free atoms' orbitals, made orthogonal by Löwdin's method, and our own script averages over energy, so counts and shares are approximate.", "A shell's centre is the mean energy of the middle 80% of its filled states, over all its element's atoms, and its marks are the means around their 10% and 90% points. Its count includes its share of the bonds, so a formally empty shell has one too.", "Energies are from the valence-band top, and states are counted down to −12 eV. A shell may have gaps between its marks, so its centre is a mean and needn't be a level. Weight in a distant band can pull a mark far out, and the centre too.", "In reality the 5f states of U are much changed by spin–orbit coupling and by correlation, which are left out, so their figures are only a rough guide.", "The shares of the highest filled and the lowest empty state are means over any states that are degenerate with them. Those within 0.3 eV can differ, since a flatter band nearby can outweigh that state.", "The rest of the states lies in shells that aren't named, such as most elements' outer s, or in no orbital, as between the atoms. Most metals' empty p shells aren't projected on, so their neighbours' counts and shares take in part of that weight.", "The d shell of U is wide enough to take in part of the neighbours' states, so its weight in the filled states can be too high.", "These states are calculated without spin–orbit coupling, which would split Br 4p.", "The remaining notes are on the crystal's structure and ground state.", "In a crystal of molecules, the gap in r²SCAN+rVV10 was typically 35 to 45% narrower than by G₀W₀ in our tests.", "With spin–orbit coupling a gap in r²SCAN+rVV10 is usually too narrow, so it needn't be nearer the real one than the gap without."], "caution": "Some of these results are doubtful; see the notes after them.", "values": {"filled_shells": {"N 2p": {"electrons_per_atom": 3.5, "centre_eV": -6.62, "lower_mark_eV": -10.9, "upper_mark_eV": -2.4}, "H 1s": {"electrons_per_atom": 0.6, "centre_eV": -6.0, "lower_mark_eV": -10.0, "upper_mark_eV": -3.5}, "U 6d": {"electrons_per_atom": 1.8, "centre_eV": -2.44, "lower_mark_eV": -3.2, "upper_mark_eV": -1.3}, "U 5f": {"electrons_per_atom": 2.7, "centre_eV": -1.35, "lower_mark_eV": -2.2, "upper_mark_eV": -0.1}, "C 2p": {"electrons_per_atom": 2.7, "centre_eV": -4.83, "lower_mark_eV": -9.6, "upper_mark_eV": -1.1}, "O 2p": {"electrons_per_atom": 4.4, "centre_eV": -2.23, "lower_mark_eV": -3.5, "upper_mark_eV": -0.7}, "Br 4p": {"electrons_per_atom": 4.9, "centre_eV": -1.53, "lower_mark_eV": -4.8, "upper_mark_eV": -0.4}, "Cl 3p": {"electrons_per_atom": 5.5, "centre_eV": -0.86, "lower_mark_eV": -2.1, "upper_mark_eV": -0.2}}, "shares_within_0.3_eV_of_the_valence_band_top_percent": {"Cl 3p": 67, "O 2p": 9, "Br 4p": 8, "U 5f": 7, "C 2p": 5, "N 2p": 1, "the rest": 3}, "shares_within_0.3_eV_of_the_conduction_band_bottom_percent": {"U 5f": 93, "Cl 3p": 6, "the rest": 1}, "shares_of_the_highest_filled_state_percent": {"Cl 3p": 37, "Br 4p": 19, "U 5f": 16, "O 2p": 13, "C 2p": 7, "N 2p": 2, "the rest": 5}, "shares_of_the_lowest_empty_state_percent": {"U 5f": 99}}, "structure": {"cell": {"a": 15.488, "b": 8.568, "c": 6.925, "beta": 102.64}, "sites": [["N", "4i", 0.411, 0, 0.3076], ["H", "4i", 0.4402, 0, 0.1882], ["H", "8j", 0.0889, 0.2585, 0.6889], ["H", "8j", 0.1619, 0.2478, 0.3978], ["U", "2a", 0, 0, 0], ["C", "4i", 0.3306, 0, 0.617], ["C", "8j", 0.1074, 0.3622, 0.618], ["C", "8j", 0.1477, 0.3586, 0.4596], ["O", "4i", 0.0332, 0, 0.7695], ["Br", "4i", 0.2685, 0, 0.8207], ["Cl", "4g", 0, 0.3102, 0], ["Cl", "4i", 0.1697, 0, 0.1875]], "relaxed_in": "r²SCAN+rVV10", "starting_structure": "a measured one from the Crystallography Open Database"}, "ground_state": {"method": "r²SCAN+rVV10", "program": "our DFT code", "energy_above_hull_meV_per_atom": 200, "magnetic_order": "none"}, "notes_on_the_results": {"notes": ["What a shell has below the lowest energy that is counted, as in the 2s bands of N, O and F, is left out, so its count can be short. That limit may run through a band here, so the marks and centres of N 2p and H 1s may depend on it."]}, "run_times": {"this_property": ["Our DFT code, r²SCAN+rVV10 single point with density of states (31 atoms, 4×4×4 k-mesh, 8×8×8 k-mesh for the density of states): 69 s on 16 vCPUs (AMD EPYC)."]}}